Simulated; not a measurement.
{"material": "Cr(110) on YVO₄(110) (zircon structure)", "family": "metal films on oxides and halides", "design": {"metal": "Cr(110)", "substrate": "YVO4(110)"}, "interface": "Cr(110) on YVO₄(110) (zircon structure)", "metal_structure": "bcc", "model": "A clean film on a clean face, at 0 K. It is strained to a common cell with at least six of its atoms to a layer, and never to a smaller one or a multiple of that, even where the two lattices match, so it usually meets the face at many different sites. The work of adhesion is the work to part them, or twice the metal's surface energy if that is less. The contact angle follows from it by the Young–Dupré equation.", "method": "r²SCAN+rVV10 with PAW at 450 eV, in our DFT code. The learned potential PET-MAD searched for the face's reconstruction and the film's placing, and DFT relaxed the lowest that it found, with the ceramic's lower half held and the film's outer layers rigid. There is no dipole correction. Each material's crystal and surface energy, and an insulator's band edges, were calculated once beforehand, and aren't among this design's timed runs.", "check_against_measurements": {"summary": "The work of adhesion was compared with published wetting, mostly read at second hand (Harding 1970, Ogino 1973, Li 1992, Gladkikh 2015, and others). Nearly all is of liquid drops, whose works were divided by 0.78, the median ratio of the liquids' measured tensions to the calculated surface energies. On 46 pairs, changes were 0.73 J/m² off, against 0.84 for predicting none, but changes of substrate alone were no better than predicting none, and Fe, Co and Ni on silica came out about 1 J/m² too low. So the least change is supported only for a change of metal. A single contact angle, fitted to all pairs, does better, at 0.60. Pairs that reacted in the laboratory were left out, though some are allowed here, such as Ti on MgO. The angle was not scored, and the height and the barrier are unchecked. Three pairs that were found later, on Y₂O₃ and BaTiO₃, were missed by 0.4 to 0.6 J/m², and leave those figures nearly as they are. Only 16 of the listed crystals were compared, so the rest are unchecked, as are films of Sb, Bi and compounds.", "properties": {"work of adhesion": {"bar": "missed, with an error in a change of 0.73 J/m² where at most 0.45 was allowed, and 73% of signs right where 80% were needed", "least_change_taken_as_resolved": "0.8 J/m²"}}, "failed": {"a work of adhesion's change between two substrates": "an error in a change of 0.68 J/m², against a bar of 0.45 and 0.60 for predicting no change"}}, "warnings": ["A barrier below about 1 eV may be no barrier at all, since r²SCAN's Fermi level stops near its own conduction edge, which lies up to 0.8 eV below HSE06's.", "This method makes chromium far too magnetic, with 2.4 to 2.8 μB inside test films and a lattice constant of 2.945 Å in our DFT code, and 2.7 μB and 2.950 Å for the crystal in VASP, against a measured 0.62 μB and 2.884 Å (as quoted by Harris-Lee et al. 2021, arXiv:2103.02532). Held nonmagnetic, in cells of other strains, its surface energy was a quarter higher, and its work to part about 0.1 J/m² higher on three oxides and 1.0 higher on one nitride. So its values needn't be real chromium's.", "The pair was screened for reactions by a potential with no spin, which can miss this metal's.", "There is no Hubbard U, and no spin unless the metal is a magnet, so electrons that pass to the oxide's cations are poorly described."], "work_of_adhesion_J_per_m2": 1.85, "work_to_part_J_per_m2": 1.85, "work_to_part_before_sides_relax_J_per_m2": 2.94, "work_to_part_by_PET_MAD_J_per_m2": 1.86, "contact_angle_degrees": 114, "metal_surface_energy_J_per_m2": 3.13, "ceramic_surface_energy_mean_of_both_faces_J_per_m2": 1.07, "first_layer_above_highest_ceramic_atom_angstrom": 1.36, "first_layer_to_nearest_ceramic_atom": {"Cr–O": {"least_angstrom": 1.97, "mean_angstrom": 2.26}, "Cr–Y": {"least_angstrom": 2.97, "mean_angstrom": 3.59}, "Cr–V": {"least_angstrom": 2.63, "mean_angstrom": 3.31}}, "in_the_top_angstrom_of_a_cell_of_the_bare_face": "2 O and 1 V", "area_angstrom2": 94.5, "film_principal_strains": [0.0224, -0.0579], "angle_as_laid_between_film_shortest_in_plane_bond_and_face_shortest_repeat_degrees": 7.9, "k_mesh": [4, 2, 1], "electron_barrier_with_HSE06_edges_eV": 0.4, "ceramic_HSE06_gap_on_its_mesh_eV": 4.5, "barrier_range_over_the_middle_atoms_eV": 0.6, "barrier_definition": "The bulk's HSE06 conduction edge, lined up on the electrostatic potential at the slab's middle atoms, less the slab's r²SCAN+rVV10 Fermi level. The range is the span of those atoms' line-ups. That span is between single sites of a thin, relaxed slab, and isn't the mean's error. In 173 test designs the innermost atoms alone moved the mean by at most about 0.25 eV.", "bulk_HSE06_and_r2SCAN_edges_seconds_on_16_CPUs": 278, "crystals": ["YVO₄ is indexed in I41/amd, with a = 7.105 Å, c = 6.272 Å, as DFT relaxed it. It started from the Crystallography Open Database's entry 9009764, which PET-MAD relaxed first."], "structure_relaxed_by_PET_MAD": {"cell_angstrom": [[5.922, 0.0, 0.0], [-1.881, 15.961, 0.0], [0.0, 0.0, 28.092]], "elements": ["O", "O", "O", "O", "O", "O", "Y", "Y", "Y", "V", "V", "V", "O", "O", "O", "O", "O", "O", "O", "O", "O", "O", "O", "O", "Y", "Y", "Y", "V", "V", "V", "O", "O", "O", "O", "O", "O", "O", "O", "O", "O", "O", "O", "Y", "Y", "Y", "V", "V", "V", "O", "O", "O", "O", "O", "O", "O", "O", "O", "O", "O", "O", "Y", "Y", "Y", "V", "V", "V", "O", "O", "O", "O", "O", "O", "Cr", "Cr", "Cr", "Cr", "Cr", "Cr", "Cr", "Cr", "Cr", "Cr", "Cr", "Cr", "Cr", "Cr", "Cr", "Cr", "Cr", "Cr", "Cr", "Cr", "Cr", "Cr", "Cr", "Cr", "Cr", "Cr", "Cr", "Cr", "Cr", "Cr", "Cr", "Cr", "Cr", "Cr", "Cr", "Cr", "Cr", "Cr", "Cr", "Cr", "Cr", "Cr", "Cr", "Cr", "Cr", "Cr", "Cr", "Cr", "Cr", "Cr", "Cr", "Cr", "Cr", "Cr", "Cr", "Cr", "Cr", "Cr", "Cr", "Cr", "Cr", "Cr", "Cr", "Cr"], "positions_angstrom": [[2.979, 1.452, 5.5], [0.378, 6.772, 5.5], [3.699, 12.093, 5.5], [0.339, 3.871, 5.501], [3.66, 9.192, 5.501], [1.059, 14.512, 5.501], [4.62, 2.661, 6.578], [2.019, 7.982, 6.578], [-0.582, 13.302, 6.578], [2.958, 0.002, 6.372], [0.357, 5.322, 6.372], [3.678, 10.643, 6.372], [4.383, 0.364, 7.326], [1.782, 5.684, 7.326], [-0.82, 11.004, 7.326], [4.853, 4.96, 7.323], [2.252, 10.28, 7.323], [-0.35, 15.601, 7.323], [0.273, 2.24, 8.087], [3.594, 7.56, 8.087], [0.993, 12.881, 8.087], [3.044, 3.082, 8.085], [0.442, 8.402, 8.085], [3.763, 13.722, 8.085], [5.92, 0.0, 8.95], [3.319, 5.32, 8.95], [0.718, 10.641, 8.95], [1.659, 2.66, 9.0], [4.98, 7.98, 9.0], [2.379, 13.301, 9.0], [1.87, 1.245, 9.915], [-0.731, 6.565, 9.915], [2.59, 11.886, 9.915], [1.451, 4.076, 9.915], [4.772, 9.396, 9.915], [2.171, 14.716, 9.915], [4.476, 4.084, 10.586], [1.82, 9.412, 10.615], [-0.84, 14.725, 10.569], [4.882, 1.236, 10.575], [2.222, 6.547, 10.62], [-0.435, 11.874, 10.591], [2.958, -0.001, 11.462], [0.391, 5.322, 11.554], [3.646, 10.635, 11.552], [4.673, 2.654, 11.472], [2.019, 7.98, 11.51], [-0.639, 13.308, 11.47], [0.081, 3.099, 12.473], [3.365, 8.416, 12.465], [0.766, 13.774, 12.322], [3.262, 2.19, 12.317], [0.668, 7.548, 12.458], [3.946, 12.865, 12.463], [2.1, 4.837, 13.324], [-0.818, 10.23, 13.297], [2.616, 15.576, 13.203], [1.423, 0.386, 13.207], [4.856, 5.734, 13.297], [1.937, 11.125, 13.334], [1.77, 2.613, 13.85], [4.979, 7.979, 13.905], [2.259, 13.347, 13.851], [5.92, -0.002, 14.111], [3.533, 5.08, 14.271], [0.5, 10.882, 14.275], [3.762, 3.331, 14.83], [0.635, 9.222, 15.233], [3.931, 14.44, 15.231], [0.103, 1.518, 15.231], [3.4, 6.742, 15.233], [0.268, 12.633, 14.832], [4.838, 6.028, 16.615], [5.109, 9.938, 16.616], [5.544, 13.928, 16.345], [5.499, 17.957, 16.69], [7.874, 6.003, 16.506], [7.996, 9.961, 16.508], [2.576, 13.971, 16.69], [2.537, 18.005, 16.346], [3.158, 3.956, 16.569], [3.498, 8.054, 16.69], [3.775, 11.805, 16.694], [4.041, 15.961, 16.539], [6.173, 4.16, 16.692], [6.452, 7.908, 16.689], [6.798, 12.011, 16.573], [6.998, 15.96, 16.637], [4.658, 3.977, 18.496], [4.972, 7.98, 18.54], [5.291, 11.986, 18.497], [5.536, 15.922, 18.488], [7.617, 4.013, 18.533], [7.935, 7.98, 18.517], [2.331, 11.949, 18.532], [2.532, 16.0, 18.491], [3.331, 5.969, 18.521], [3.645, 9.963, 18.588], [3.934, 13.981, 18.516], [4.134, 17.942, 18.517], [6.303, 5.997, 18.589], [6.614, 9.992, 18.522], [6.886, 13.946, 18.52], [7.103, 17.976, 18.518], [4.836, 5.986, 20.51], [5.106, 9.976, 20.51], [5.376, 13.966, 20.51], [5.646, 17.956, 20.51], [7.797, 5.986, 20.51], [8.067, 9.976, 20.51], [2.415, 13.966, 20.51], [2.685, 17.956, 20.51], [3.221, 3.99, 20.51], [3.491, 7.981, 20.51], [3.76, 11.971, 20.51], [4.03, 15.961, 20.51], [6.182, 3.99, 20.51], [6.452, 7.981, 20.51], [6.722, 11.971, 20.51], [6.992, 15.961, 20.51], [4.701, 3.99, 22.592], [4.971, 7.981, 22.592], [5.241, 11.971, 22.592], [5.511, 15.961, 22.592], [7.662, 3.99, 22.592], [7.932, 7.981, 22.592], [2.28, 11.971, 22.592], [2.55, 15.961, 22.592], [3.356, 5.986, 22.592], [3.626, 9.976, 22.592], [3.896, 13.966, 22.592], [4.166, 17.956, 22.592], [6.317, 5.986, 22.592], [6.587, 9.976, 22.592], [6.857, 13.966, 22.592], [7.127, 17.956, 22.592]]}, "structure_relaxed_by_DFT": {"cell_angstrom": [[5.922, 0.0, 0.0], [-1.881, 15.961, 0.0], [0.0, 0.0, 28.092]], "elements": ["O", "O", "O", "O", "O", "O", "Y", "Y", "Y", "V", "V", "V", "O", "O", "O", "O", "O", "O", "O", "O", "O", "O", "O", "O", "Y", "Y", "Y", "V", "V", "V", "O", "O", "O", "O", "O", "O", "O", "O", "O", "O", "O", "O", "Y", "Y", "Y", "V", "V", "V", "O", "O", "O", "O", "O", "O", "O", "O", "O", "O", "O", "O", "Y", "Y", "Y", "V", "V", "V", "O", "O", "O", "O", "O", "O", "Cr", "Cr", "Cr", "Cr", "Cr", "Cr", "Cr", "Cr", "Cr", "Cr", "Cr", "Cr", "Cr", "Cr", "Cr", "Cr", "Cr", "Cr", "Cr", "Cr", "Cr", "Cr", "Cr", "Cr", "Cr", "Cr", "Cr", "Cr", "Cr", "Cr", "Cr", "Cr", "Cr", "Cr", "Cr", "Cr", "Cr", "Cr", "Cr", "Cr", "Cr", "Cr", "Cr", "Cr", "Cr", "Cr", "Cr", "Cr", "Cr", "Cr", "Cr", "Cr", "Cr", "Cr", "Cr", "Cr", "Cr", "Cr", "Cr", "Cr", "Cr", "Cr", "Cr", "Cr"], "positions_angstrom": [[2.979, 1.452, 5.5], [0.378, 6.772, 5.5], [3.699, 12.093, 5.5], [0.339, 3.871, 5.501], [3.66, 9.192, 5.501], [1.059, 14.512, 5.501], [4.62, 2.661, 6.578], [2.019, 7.982, 6.578], [-0.582, 13.302, 6.578], [2.958, 0.002, 6.372], [0.357, 5.322, 6.372], [3.678, 10.643, 6.372], [4.383, 0.364, 7.326], [1.782, 5.684, 7.326], [-0.82, 11.004, 7.326], [4.853, 4.96, 7.323], [2.252, 10.28, 7.323], [-0.35, 15.601, 7.323], [0.273, 2.24, 8.087], [3.594, 7.56, 8.087], [0.993, 12.881, 8.087], [3.044, 3.082, 8.085], [0.442, 8.402, 8.085], [3.763, 13.722, 8.085], [5.92, 0.0, 8.95], [3.319, 5.32, 8.95], [0.718, 10.641, 8.95], [1.659, 2.66, 9.0], [4.98, 7.98, 9.0], [2.379, 13.301, 9.0], [1.87, 1.245, 9.915], [-0.731, 6.565, 9.915], [2.59, 11.886, 9.915], [1.451, 4.076, 9.915], [4.772, 9.396, 9.915], [2.171, 14.716, 9.915], [4.467, 4.104, 10.55], [1.812, 9.409, 10.578], [-0.836, 14.699, 10.503], [4.876, 1.261, 10.506], [2.227, 6.552, 10.58], [-0.427, 11.857, 10.552], [2.961, 0.0, 11.461], [0.399, 5.318, 11.588], [3.638, 10.644, 11.588], [4.671, 2.666, 11.426], [2.018, 7.981, 11.472], [-0.634, 13.296, 11.426], [0.07, 3.103, 12.434], [3.371, 8.41, 12.424], [0.76, 13.748, 12.284], [3.277, 2.215, 12.283], [0.665, 7.552, 12.422], [3.966, 12.86, 12.433], [2.045, 4.832, 13.25], [-0.813, 10.23, 13.294], [2.633, 15.496, 13.028], [1.406, 0.466, 13.026], [4.849, 5.732, 13.293], [1.991, 11.13, 13.25], [1.757, 2.594, 13.806], [4.979, 7.98, 13.881], [2.279, 13.367, 13.806], [5.923, -0.002, 13.972], [3.484, 5.095, 14.221], [0.552, 10.866, 14.221], [3.714, 3.352, 14.81], [0.667, 9.173, 15.178], [3.875, 14.512, 15.231], [0.157, 1.444, 15.229], [3.368, 6.788, 15.178], [0.321, 12.61, 14.809], [4.789, 6.036, 16.619], [5.165, 9.926, 16.619], [5.503, 13.96, 16.303], [5.539, 17.955, 16.703], [7.911, 6.02, 16.532], [7.966, 9.942, 16.532], [2.532, 13.968, 16.705], [2.573, 17.964, 16.304], [3.204, 3.998, 16.6], [3.496, 8.062, 16.701], [3.744, 11.851, 16.651], [4.036, 15.961, 16.649], [6.211, 4.111, 16.651], [6.459, 7.9, 16.701], [6.751, 11.963, 16.6], [6.997, 15.962, 16.632], [4.694, 3.988, 18.69], [4.977, 7.981, 18.74], [5.26, 11.974, 18.69], [5.512, 15.932, 18.697], [7.659, 4.008, 18.712], [7.938, 7.981, 18.73], [2.295, 11.954, 18.712], [2.56, 15.991, 18.697], [3.347, 5.978, 18.734], [3.632, 9.968, 18.735], [3.927, 13.969, 18.718], [4.146, 17.954, 18.718], [6.322, 5.994, 18.735], [6.607, 9.984, 18.734], [6.871, 13.952, 18.71], [7.123, 17.971, 18.709], [4.842, 5.986, 20.83], [5.112, 9.976, 20.83], [5.382, 13.966, 20.83], [5.652, 17.957, 20.83], [7.803, 5.986, 20.83], [8.073, 9.976, 20.83], [2.421, 13.966, 20.83], [2.691, 17.957, 20.83], [3.226, 3.991, 20.83], [3.496, 7.981, 20.83], [3.766, 11.971, 20.83], [4.036, 15.962, 20.83], [6.188, 3.991, 20.83], [6.457, 7.981, 20.83], [6.727, 11.971, 20.83], [6.997, 15.962, 20.83], [4.707, 3.991, 22.912], [4.977, 7.981, 22.912], [5.247, 11.971, 22.912], [5.517, 15.962, 22.912], [7.668, 3.991, 22.912], [7.938, 7.981, 22.912], [2.286, 11.971, 22.912], [2.556, 15.962, 22.912], [3.361, 5.986, 22.912], [3.631, 9.976, 22.912], [3.901, 13.966, 22.912], [4.171, 17.957, 22.912], [6.322, 5.986, 22.912], [6.592, 9.976, 22.912], [6.862, 13.966, 22.912], [7.132, 17.957, 22.912]]}, "notes_on_the_results": {"warnings": ["The ceramic's highest atom, from which the height is taken, is one O that stands 0.24 Å higher than the top of the bare face. It needn't have risen alone."]}, "run_times": ["search of a film's placings with PET-MAD (136 atoms): 237 s on 16 vCPUs (AMD EPYC).", "r²SCAN+rVV10 relaxation of a slab in our DFT code (136 atoms): 1,844 s on 60 vCPUs (AMD EPYC).", "r²SCAN+rVV10 relaxation of a slab in our DFT code, 5 runs (64 to 72 atoms): 39 to 326 s each on 16 vCPUs (AMD EPYC, Intel Xeon).", "r²SCAN+rVV10 levels of a slab in our DFT code (136 atoms): 161 s on 60 vCPUs (AMD EPYC)."]}